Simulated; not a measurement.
{"formula": "Y7Fe4C9", "space_group": "C2/m", "property": "plasma frequency and Fermi velocity", "method": {"name": "r²SCAN", "program": "The DFT code and BoltzTraP2 26.3.1", "known_error": "In our tests on 28 metals, its plasma frequencies missed the measured ones by 13% in the median and were mostly too high, most of all in the magnets Fe and FeSn, at 1.7 and 2.6 times the measured."}, "notes": ["BoltzTraP2 interpolated the bands from 1528 irreducible k-points. The sums over the Fermi surface are at 300 K, without spin–orbit coupling. The plasma frequency is Drude's, unscreened. All electrons are taken to have one mean free path λ, which isn't calculated. Correlations that make electrons heavier are left out.", "These are the figures of the magnetic order that is given, and can change much with that order.", "The remaining notes are on the crystal's structure and ground state.", "r²SCAN puts the magnetic metals Cr, Fe and Co too low in energy beside many of their compounds, so one that has been made can seem unstable, most of all where that element is among its competing phases.", "r²SCAN can give a metal moments that are too large, or that the real one lacks, and can choose the wrong order."], "structure": {"cell": {"a": 11.254, "b": 5.044, "c": 11.212, "beta": 110.47}, "sites": [["Y", "2a", 0, 0, 0], ["Y", "4i", 0.1418, 0, 0.6267], ["Y", "4i", 0.1441, 0, 0.3156], ["Y", "4i", 0.3795, 0, 0.1569], ["Fe", "4i", 0.3606, 0, 0.8606], ["Fe", "4i", 0.4353, 0, 0.5683], ["C", "2b", 0, 0.5, 0], ["C", "4i", 0.0783, 0, 0.8221], ["C", "4i", 0.2042, 0, 0.8645], ["C", "4i", 0.3806, 0, 0.7077], ["C", "4i", 0.388, 0, 0.3863]], "relaxed_in": "r²SCAN", "starting_structure": "a guess, made by putting other elements into a known structure and scaling its cell"}, "values": {"plasma_frequency_eV": 1.47, "rms_fermi_velocity_1e5_m_per_s": 2.92, "resistivity_times_mean_free_path_1e-16_ohm_m2": 69.8, "lowest_plasma_frequency_eV": 0.77, "highest_plasma_frequency_eV": 2.13, "resistivity_times_mean_free_path_along_best_axis_1e-16_ohm_m2": 35.4, "resistivity_times_mean_free_path_along_worst_axis_1e-16_ohm_m2": 215}, "ground_state": {"method": "r²SCAN", "program": "dft", "energy_above_hull_meV_per_atom": 15, "magnetic_order": "antiferromagnetic"}, "notes_on_the_results": {"notes": ["The plasma frequency is 2.13 eV along b, 1.19 at 2° from the normal to the ab plane and 0.77 at 2° from a, with a root mean square of 1.47. On their own k-mesh, these sums have 0.15 states per eV and atom at the Fermi level.", "The resistivity times λ is 35.4 × 10⁻¹⁶ Ω m² along b, 98.9 normal to the ab plane and 215 along a, with a harmonic mean of 69.8."]}, "run_times": {"this_property": ["r²SCAN single point with band energies, 9 runs (20 atoms, 300 k-points, spin-polarised): from 69 s (bands at 198 k-points) to 4.5 min (bands at 509 k-points) on 16 vCPUs, summing to 25 min.", "BoltzTraP2, band interpolation and Boltzmann transport, 4 runs (20 atoms, 10 bands): from 2 s (72 irreducible k-points) to 11 s (1,528 irreducible k-points) on 4 vCPUs (Intel Xeon), summing to 20 s.", "Together these used 6.6 vCPU-hours."]}}